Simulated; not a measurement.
{"formula": "SrCu6Zn6", "space_group": "Immm", "property": "optical response and colour of a metal", "method": {"name": "r²SCAN", "program": "dft", "known_error": "In our tests on 21 metals, its reflectance near 633 nm missed the measured one by 4 percentage points in the median, but by 19 to 28 in copper, TiN and AuAl₂, and in an earlier test by 38 in VN."}, "notes": ["The spectrum is that of independent particles, without local fields or spin–orbit coupling. The free electrons' damping isn't calculated, but taken as 0.1 eV. The transitions between bands are smeared by 0.1 eV, and their lifetimes, which would smooth peaks and dips, are left out.", "A reflectance is a flat surface's at normal incidence, and the colour is that of its mirror reflection in daylight. They and ε are means over polarisations. The film is free-standing and has that mean ε, and the sunlight is AM1.5G. The sphere is far smaller than the wavelength, and a value for a range is a mean over photon energy.", "r²SCAN puts the filled d bands of Cu too high, so any transitions from them begin too low, in a true metal by some tenths of an eV.", "The lowest plasmon is taken as the first energy at which ε₁ rises through zero with an ε₂ under 2, or under 5 if that zero is sharp. The strongest peak of energy loss can lie far higher. Over 8 eV ε₁ often grazes zero, so the plasmon can be many eV wide, and another zero could have counted. Its energy hasn't been tested against measurement."], "values": {"unscreened_plasma_energy_of_free_electrons_eV": 5.48, "least_unscreened_plasma_energy_over_polarisations_eV": 5.06, "polarisation_of_plasmon_and_onset": "along b", "lowest_plasmon_eV": 11.47, "interband_onset_eV": null, "reflectance_percent": {"450 nm": 67, "550 nm": 73, "633 nm": 79, "650 nm": 81}, "permittivity_at_633_nm": {"ε1": -18, "ε2": 10}, "interband_ε2": {"0.5 eV": 128, "0.75 eV": 86, "1 eV": 59, "1.25 eV": 30, "1.5 eV": 18, "2 eV": 9.7, "3 eV": 6.7, "5 eV": 4.9}, "plasmonic_quality_−ε1/ε2_at_633_nm": 1.7, "colour_CIELAB": {"L*": 89, "a*": 1, "b*": 6, "C*": 6}, "sunlight_absorbed_by_an_opaque_piece_percent": 21, "daylight_through_a_10_nm_film_percent": 32, "width_of_hyperbolic_range_eV": 0.0, "absorption_of_a_small_sphere_in_water_um2_per_um3": {"400 to 700 nm": 20, "700 to 1350 nm": 1.9}, "mean_interband_ε2_from_800_to_2500_nm": 59}, "structure": {"cell": {"a": 4.882, "b": 8.704, "c": 8.865}, "sites": [["Sr", "2a", 0, 0, 0], ["Cu", "4h", 0, 0.263, 0.5], ["Cu", "8k", 0.25, 0.25, 0.25], ["Zn", "4g", 0, 0.3509, 0], ["Zn", "4i", 0, 0, 0.3541], ["Zn", "4j", 0.5, 0, 0.2204]], "relaxed_in": "r²SCAN", "starting_structure": "a calculated one from the Alexandria database"}, "ground_state": {"method": "r²SCAN", "program": "dft", "energy_above_hull_meV_per_atom": 47, "magnetic_order": "none"}, "notes_on_the_results": {"notes": ["The free electrons' plasma energy is 5.48 eV (5.1 along a, 6.2 along b and 5.1 along c). The plasmon is given for light polarised along b, where the crystal conducts best. With the transitions between bands, the lowest plasmon lies at 11.47 eV, where that polarisation's ε₁ rises through zero and ε₂, with the free electrons' part, is 1.2.", "For light polarised along b, the ε₂ of the transitions between bands is already over 1 at 0.3 eV, the lowest energy that is looked at, so no onset is given. A clear window, in which it stays under 1 just above the plasmon, is looked for only where the plasmon lies under 5 eV.", "At 633 nm, by axis, ε is −21 + 13i along a, −21 + 8.1i along b and −12 + 10i along c. Depending on the polarisation, it reflects 81% along a, 86% along b and 71% along c, a contrast of 15 points.", "The absorption of a small sphere of it in water has no strong, clear peak between 0.5 and 5 eV, but rises to 108 μm² per μm³ by 5 eV. The sphere's plasmon needs ε₁ near −3.5 and a small ε₂."]}, "run_times": {"this_property": ["r²SCAN single point with independent-particle optics (13 atoms, 320 k-points, 80-point k-mesh for the optics, 162 bands, k·p interpolation between the k-points): 86 s on 4 vCPUs (AMD EPYC)."]}}